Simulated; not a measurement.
{"step": "SiCl2CH3* → SiClCH3* + Cl*", "face": "CoSi₂(111)", "about": "Part of a network of reactions for the thermal atomic layer deposition of CoSi2 on itself. The slab was cut from the crystal at rev-vdW-DF2's lattice (a = 5.349 Å), and is 10.7 Å thick, with its lowest 50% of atoms held and Si outermost. In rev-vdW-DF2 it had the lowest surface energy of 18 endings of 9 low-index faces that aren't polar, each in its smallest cell, at chemical potentials midway between those of the film's equilibria with its two neighbouring solids. In rev-vdW-DF2's tests of this slab with Cl, CO and an adatom, a finer k-mesh than the energies' moved an energy of adsorption by up to 0.02 eV (1.6%), a wider cell (where the site was the same) by 0.01 eV (1.2%), and more held layers by 0.09 eV (7.5%), where the percentages are of those energies' mean size.", "method": "Plane-wave PAW DFT in our DFT code. rev-vdW-DF2 made the structures and vibrations, from starts that learned potentials proposed, and r²SCAN+rVV10, optB88-vdW and RPBE are single points on those structures. optB88-vdW is close kin to rev-vdW-DF2, so their agreement shows little, and RPBE has no dispersion, so it binds large fragments too weakly. A star marks what is adsorbed. Each fragment is alone in its cell on a clean face, where a film that grows is crowded and rough. Energies are electronic, with no zero-point energy unless they say so. The slab is Co36Si72, with its lowest 54 atoms held, in a cell of 1.12 nm² by 27.5 Å, with a dipole correction. Its k-mesh is 2×2 shifted for structures and 3×3 shifted for energies, which are extrapolated from a Gaussian smearing of 0.2 eV. Each energy had a search for lower electronic states. rev-vdW-DF2's also tested for a magnet, and the other methods have spin only where it found one. Wavenumbers are with the slab held still, so by the reduced mass the stretch of a bond to one of its atoms is too low, by up to about half where that atom is much the lighter. Reactants and products are each at their lowest found, and apart, from runs that aren't among those timed here. Atoms count as bonded within 1.22 times the sum of their covalent radii plus 0.1 Å, and hollows of different stacking aren't told apart.", "search": "The learned potential PET-MAD began 18 scans and 40 guesses with the bonds half made, and refined the lowest, which it also tried at 24 other places. Another learned potential climbed from 32 copies of the lowest tops. DFT tried 2 of the lowest paths, and a lower one may exist. Moves between sites and conformers are taken to be faster than the step. One calculator jumped between all these structures, which is the likely cause of any warning on its trajectory's energy.", "known_errors": ["Against 15 barriers of small molecules on Ru, Rh, Ir and NiAl, derived from measurements (three are those of functionals that match molecular beams, one of them RPBE), the mean absolute error was 0.41 eV (46% of the mean size) in rev-vdW-DF2, 0.50 (55%) in r²SCAN+rVV10, 0.35 (39%) in optB88-vdW and 0.16 (18%) in RPBE. On average rev-vdW-DF2 put the 7 from the gas 0.56 eV (77%) too low, the 5 splittings on the surface 0.29 eV (31%) too low and the 3 recombinations 0.28 eV (22%) too high. In rev-vdW-DF2, 29 differences between them of over 0.2 eV (0.87 on average) were 58% off, and 86% had the right sign. So rev-vdW-DF2 missed our pass mark (0.2 eV and 25%, with differences under 50% off and 85% right in sign). RPBE met it. Trends between faces are barely tested. No measured case had a halogen, a precursor or a large ligand, or was on Mo or a silicide.", "A random 162 steps were searched again on PET-MAD alone, about three times as hard and from another seed. In rev-vdW-DF2 its top was over 0.1 eV lower (about 14% of a typical barrier) in 24, and that much higher in 11. Only 10 of the lower ones were converged saddles that lead to the products, and those were at most 0.5 eV lower.", "As a test of the program alone, VASP made r²SCAN+rVV10 single points on the same structures for 1099 steps of smaller fragments without spin. Its barriers differed from our DFT code's by a mean 0.004 eV (0.6% of their mean size), and by at most 0.03."], "outcome": "The top is a saddle that was converged on DFT's forces, with a negative curvature along its mode. DFT relaxations from its two sides gave the structures before and after it. Those could stop at 0.05 eV/Å, so either may be a shelf and no true minimum.", "top_above_the_reactants_eV": {"rev-vdW-DF2": 0.22, "r²SCAN+rVV10": 0.17, "optB88-vdW": 0.26, "RPBE": 0.24, "range": "0.09 eV, 40% of their mean size (0.09 eV without RPBE)"}, "reaction_energy_eV": {"rev-vdW-DF2": 0.02, "r²SCAN+rVV10": -0.16, "optB88-vdW": 0.09, "RPBE": 0.02, "range": "0.25 eV, of values near zero (0.25 eV without RPBE)", "signs": "differ"}, "rates": {"about": "By transition-state theory, at kT/h over the highest in free energy of the top and the two sides, with no tunnelling, diffusion or count of equivalent paths. Where two fragments meet, a constant is per site, and is to be multiplied by both coverages. The adsorbate's atoms vibrate harmonically on a rigid slab, with imaginary modes and those under 50 cm⁻¹ raised to that, which understates the entropy of what is loosely bound.", "°C": [200, 300, 400], "forward": {"rev-vdW-DF2_zero_point_change_to_the_top_eV": -0.01, "rev-vdW-DF2_prefactor_over_the_top_at_300_°C_per_s": "2.5e+12", "log10_rate_constant_per_s": {"rev-vdW-DF2": [10.1, 10.5, 10.8], "r²SCAN+rVV10": [10.7, 11.0, 11.2], "optB88-vdW": [9.8, 10.2, 10.6], "RPBE": [9.9, 10.4, 10.7], "range": [0.9, 0.8, 0.6], "range_without_RPBE": [0.9, 0.8, 0.6]}}, "backward": {"rev-vdW-DF2_zero_point_change_to_the_top_eV": 0.0, "rev-vdW-DF2_prefactor_over_the_top_at_300_°C_per_s": "3.2e+12", "log10_rate_constant_per_s": {"rev-vdW-DF2": [10.4, 10.7, 11.0], "r²SCAN+rVV10": [8.9, 9.6, 10.0], "optB88-vdW": [10.8, 11.1, 11.3], "RPBE": [10.1, 10.6, 10.9], "range": [1.9, 1.5, 1.3], "range_without_RPBE": [1.9, 1.5, 1.3]}}}, "in_rev-vdW-DF2": {"apart": {"SiCl2CH3*": "Si to 1 Co", "SiClCH3*": "Si to 1 Co and 1 Si", "Cl*": "Cl to 1 Co and 1 Si"}, "along_the_path": {"before": {"eV_against_the_top_on_the_structures_mesh": -0.22, "parting_Si5–Cl7_Å": 2.12, "bonded": "Si to 1 Co"}, "top": {"eV_against_the_top_on_the_structures_mesh": 0.0, "parting_Si5–Cl7_Å": 2.84, "bonded": "Si to 1 Co and 2 Si; Cl to 1 Si"}, "after": {"eV_against_the_top_on_the_structures_mesh": -0.19, "parting_Si5–Cl7_Å": 3.55, "bonded": "Si to 1 Co and 1 Si; Cl to 1 Co and 1 Si"}}, "at_the_top": {"bonds_to_the_slab_Å": {"Si5–Co(s)": [2.22], "Si5–Si(s)": [2.54, 2.85], "Cl7–Si(s)": [2.2]}, "own_bonds_Å": {"C1–H2": 1.1, "C1–H3": 1.1, "C1–H4": 1.1, "C1–Si5": 1.88, "Si5–Cl6": 2.09}, "bader_charge_e": -0.4, "bader_charges_e": {"C1": -0.72, "H2": 0.04, "H3": 0.04, "H4": 0.03, "Si5": 1.64, "Cl6": -0.73, "Cl7": -0.69}, "work_function_eV": {"clean": 5.15, "with_it": 5.01}, "d_band_centre_of_the_bonded_atoms_when_clean_eV": -1.26, "largest_move_of_a_slab_atom_Å": 0.24, "wavenumbers_cm-1": "60i 48 55 68 129 145 181 187 227 259 289 487 681 760 784 1225 1380 1385 2945 3022 3041", "structure_Å": "C1 0.00 0.00 2.88; H2 -0.11 -0.59 3.80; H3 0.40 0.99 3.12; H4 -0.99 0.13 2.41; Si5 1.19 -0.87 1.71; Cl6 2.79 -1.36 2.97; Cl7 -0.55 -3.05 2.23; Co(s) 1.38 -1.31 -0.45; Si(s) -0.53 -2.47 0.11; Si(s) 1.46 0.99 0.00"}}, "run_times": ["a search for a fragment's poses with the learned potential PET-MAD (115 atoms): 587 s on 16 vCPUs (AMD EPYC).", "a search for a step's saddles with the learned potential PET-MAD (115 atoms): 765 s on 16 vCPUs (AMD EPYC).", "rev-vdW-DF2 search for a saddle and its ends in our DFT code, with the learned potential PET-MAD choosing the steps (115 atoms): 722 s on 16 vCPUs (AMD EPYC).", "rev-vdW-DF2 relaxation of a slab in our DFT code (108 atoms): 32 s on 16 vCPUs (AMD EPYC).", "rev-vdW-DF2 single point on a slab in our DFT code, with a search for lower electronic states, 3 runs (108 to 115 atoms): 19 to 396 s each on 16 vCPUs (AMD EPYC).", "r²SCAN+rVV10 single point on a slab in our DFT code, with a search for lower electronic states, 2 runs (108 to 115 atoms): 115 to 174 s each on 16 vCPUs (AMD EPYC).", "optB88-vdW single point on a slab in our DFT code, with a search for lower electronic states, 2 runs (108 to 115 atoms): 45 s each on 16 vCPUs (AMD EPYC).", "RPBE single point on a slab in our DFT code, with a search for lower electronic states, 2 runs (108 to 115 atoms): 34 to 120 s each on 16 vCPUs (AMD EPYC, Intel Xeon).", "searches for saddles and their ends with a learned potential, and not DFT (115 atoms): 22 s on one shared H100.", "rev-vdW-DF2 force constants of an adsorbate by finite differences in our DFT code, 2 runs (115 atoms): 408 to 818 s each on 16 vCPUs (AMD EPYC, Intel Xeon)."]}